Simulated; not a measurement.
{"fragment": "Ni(CH3CH(CH3)NC(CH2)NCH(CH3)CH3)", "formula": "NiC8H16N2", "face": "NiSi(111)", "about": "Part of a network of reactions for the thermal atomic layer deposition of NiSi on itself. The slab was cut from the crystal at rev-vdW-DF2's lattice (a = 5.156, b = 3.364, c = 5.600 Å), and is 8.2 Å thick, with its lowest 57% of atoms held and Ni and Si outermost. In rev-vdW-DF2 it had the lowest surface energy, by only 1 to 3%, of 39 endings of 9 low-index faces that aren't polar, each in its smallest cell, at chemical potentials midway between those of the film's equilibria with its two neighbouring solids. In rev-vdW-DF2's tests of this slab with Cl, CO and an adatom, a finer k-mesh than the energies' moved an energy of adsorption by up to 0.01 eV (0.8%), a wider cell (where the site was the same) by 0.009 eV (0.7%), and more held layers by 0.03 eV (2.3%), where the percentages are of those energies' mean size.", "method": "Plane-wave PAW DFT. rev-vdW-DF2 made the structures and vibrations, from starts that learned potentials proposed, and r²SCAN+rVV10, optB88-vdW and RPBE are single points on those structures. optB88-vdW is close kin to rev-vdW-DF2, so their agreement shows little, and RPBE has no dispersion, so it binds large fragments too weakly. A star marks what is adsorbed. Each fragment is alone in its cell on a clean face, where a film that grows is crowded and rough. Energies are electronic, with no zero-point energy unless they say so. The slab is Ni56Si64, with its lowest 68 atoms held, in a cell of 1.54 nm² by 27.5 Å, with a dipole correction. Its k-mesh is 2×2 shifted for structures and 3×3 shifted for energies, which are extrapolated from a Gaussian smearing of 0.2 eV. Each energy had a search for lower electronic states. rev-vdW-DF2's also tested for a magnet, and the other methods have spin only where it found one. Free molecules and solids were relaxed in rev-vdW-DF2 too, in cells and meshes of their own, and each method has one cutoff for them and the slab. Atoms count as bonded within 1.22 times the sum of their covalent radii plus 0.1 Å, and hollows of different stacking aren't told apart. Wavenumbers are with the slab held still, so by the reduced mass the stretch of a bond to one of its atoms is too low, by up to about half where that atom is much the lighter.", "search": "The learned potential PET-MAD relaxed 112 starts, which were made by docking it at random sites. It then tried 96 changes to the lowest. Another learned potential relaxed 144 more starts. DFT relaxed 4 of the proposed structures.", "known_errors": ["Against 9 binding energies of H, O and small molecules on Ru, Rh and Ir, derived from measurements, the mean absolute error was 0.33 eV (29% of the mean size) in rev-vdW-DF2, 0.49 (43%) in r²SCAN+rVV10, 0.33 (29%) in optB88-vdW and 0.29 (25%) in RPBE. In rev-vdW-DF2, all of them were too strong. RPBE's error is mostly that of NH₃ and two alkanes, which it binds too weakly or not at all. In rev-vdW-DF2, 7 differences between them of over 0.2 eV (0.61 on average) were 25% off, and 100% had the right sign. So rev-vdW-DF2 missed our pass mark (0.2 eV and 25%, with differences under 50% off and 85% right in sign). Trends between faces are barely tested. No measured case had a halogen, a precursor or a large ligand, or was on Mo or a compound.", "In all 26 whole reactions that were checked against tabulated enthalpies (of metal halides, carbonyls and RuO₄), all four methods put the way from the gaseous precursor to the film too far uphill, by a mean 1.6 to 1.9 eV a molecule (47% to 57% of the mean size). Their spread doesn't show this error, and how it's shared among the steps is unknown.", "A random 75 early fragments were searched again, about three times as hard and from another seed. In rev-vdW-DF2 that found a state over 0.1 eV lower (3% of a mean formation energy) in 6 of them, by at most 0.8 eV. The larger ones among them had had about 50 to 65 starts on PET-MAD, where later ones have 112."], "first_starts_that_became_something_else_on_PET-MAD": {"NiH(CH3CH(CH2)NC(CH2)NCH(CH3)CH3)*": 2}, "formation_energy_eV": {"reaction": "Ni(solid) + 8 CH4(g) + 2 NH3(g) → Ni(CH3CH(CH3)NC(CH2)NCH(CH3)CH3)* + 11 H2(g)", "rev-vdW-DF2": 4.88, "r²SCAN+rVV10": 5.59, "optB88-vdW": 4.66, "RPBE": 8.12, "range": "3.46 eV, 60% of their mean size (0.93 eV without RPBE)", "signs": "agree"}, "in_rev-vdW-DF2": {"bonded": "Ni to 3 Si; C to 1 Si; N to 1 Si", "bonds_to_the_slab_Å": {"Ni1–Si(s)": [2.22, 2.24, 2.32], "C2–Si(s)": [2.03], "N6–Si(s)": [1.75]}, "own_bonds_Å": {"C2–C5": 1.47, "C5–N6": 1.41, "N6–C7": 1.5, "C7–C9": 1.53, "C7–C13": 1.53, "Ni1–N17": 2.0, "C5–N17": 1.32, "N17–C18": 1.49, "C18–C20": 1.53, "C18–C24": 1.52}, "bader_charge_e": -1.45, "bader_charges_e": {"Ni1": -0.15, "C2": -0.51, "C5": 0.92, "N6": -1.42, "C7": 0.34, "C9": 0.02, "C13": 0.02, "N17": -1.07, "C18": 0.32, "C20": 0.02, "C24": 0.01}, "work_function_eV": {"clean": 4.92, "with_it": 4.17}, "largest_move_of_a_slab_atom_Å": 0.35, "poses_and_their_eV_above_it_on_the_structures_mesh": [["Ni to 3 Si; C to 1 Si; N to 1 Si", 0.0], ["Ni to 3 Si; C to 1 Si; N to 1 Si", 0.08], ["Ni to 2 Ni and 3 Si; C to 1 Ni (×2); N to 2 Si; N to 1 Si", 0.19], ["Ni to 2 Ni and 3 Si; C to 1 Si; N to 1 Si", 0.22]], "structure_Å": "Ni1 0.00 0.00 0.95; C2 -3.47 -1.81 1.90; H3 -4.01 -0.99 2.37; H4 -3.87 -2.78 2.22; C5 -2.00 -1.74 2.02; N6 -1.31 -2.91 1.66; C7 -0.55 -3.65 2.72; H8 -0.08 -4.49 2.18; C9 0.58 -2.85 3.37; H10 0.20 -2.02 3.97; H11 1.27 -2.45 2.62; H12 1.15 -3.52 4.03; C13 -1.52 -4.22 3.75; H14 -0.98 -4.85 4.47; H15 -2.01 -3.42 4.32; H16 -2.29 -4.83 3.27; N17 -1.30 -0.66 2.32; C18 -1.96 0.42 3.10; H19 -2.84 0.80 2.54; C20 -2.41 -0.10 4.47; H21 -1.54 -0.44 5.05; H22 -2.90 0.71 5.03; H23 -3.12 -0.94 4.40; C24 -0.98 1.57 3.29; H25 -0.09 1.23 3.84; H26 -0.65 1.99 2.33; H27 -1.45 2.39 3.86; Si(s) -1.55 0.30 -0.65; Si(s) 1.56 1.23 -0.25; Si(s) 1.25 -1.39 -0.24; Si(s) -4.03 -1.63 -0.04; Si(s) -1.32 -3.50 0.01"}, "run_times": ["a search for a fragment's poses with the learned potential PET-MAD (147 atoms): 3,458 s on 16 vCPUs (Intel Xeon).", "relaxations with a learned potential, and not DFT (147 atoms): 30 s on one shared H100.", "rev-vdW-DF2 relaxation of a slab, 5 runs (120 to 147 atoms): 55 to 702 s each on 16 vCPUs (AMD EPYC, Intel Xeon).", "rev-vdW-DF2 single point on a slab, with a search for lower electronic states, 3 runs (120 to 147 atoms): 36 to 1,065 s each on 16 vCPUs (AMD EPYC, Intel Xeon).", "r²SCAN+rVV10 single point on a slab, with a search for lower electronic states, 2 runs (120 to 147 atoms): 214 to 1,059 s each on 16 vCPUs (AMD EPYC, Intel Xeon).", "optB88-vdW single point on a slab, with a search for lower electronic states, 2 runs (120 to 147 atoms): 69 to 157 s each on 16 vCPUs (AMD EPYC).", "RPBE single point on a slab, with a search for lower electronic states, 2 runs (120 to 147 atoms): 54 to 103 s each on 16 vCPUs (AMD EPYC, Intel Xeon).", "rev-vdW-DF2 force constants of an adsorbate by finite differences in the DFT code, 5 runs (147 atoms): 824 to 3,084 s each on 16 vCPUs (AMD EPYC, Intel Xeon)."]}